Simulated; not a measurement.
{"formula": "K2LiSrCl5", "space_group": "Cmc2_1", "property": "spin–orbit splittings at the band edges", "method": {"name": "r²SCAN with spin–orbit coupling", "program": "dft", "known_error": "In our tests on 11 semiconductors with no atom heavier than tellurium, r²SCAN's split-off energies were typically 5% under the measured ones (in Carrier and Wei, arXiv:cond-mat/0403409), while its gaps are usually too narrow, and its spin splittings have had only one test against measurement (Sakano et al., arXiv:1205.3005)."}, "notes": ["The bands, and so the gap, were made self-consistent with spin–orbit coupling, with no atom moved.", "Coordinates of k are in the reciprocal axes of the conventional cell.", "The remaining notes are on the crystal's structure and ground state.", "The gap of a halide in r²SCAN+rVV10 is typically 25 to 35% too narrow, by our tests."], "caution": "Some of these results are doubtful; see the notes after them.", "values": {"r²SCAN_gap_without_the_coupling_eV": 5.77, "r²SCAN_gap_with_the_coupling_eV": 5.76, "valence_top_at": "Γ", "conduction_bottom_at": "zone-boundary point k = (0, 1, 0)", "valence_spin_splitting_meV": 0, "valence_spin_splitting_coefficient_α_eV_Å": "under 0.05", "conduction_spin_splitting_meV": 0, "conduction_spin_splitting_coefficient_α_eV_Å": "under 0.05"}, "structure": {"cell": {"a": 4.251, "b": 17.743, "c": 12.717}, "sites": [["K", "4a", 0, 0.1078, 0], ["K", "4a", 0, 0.1225, 0.3863], ["Li", "4a", 0, 0.4983, 0.2252], ["Sr", "4a", 0, 0.2039, 0.6863], ["Cl", "4a", 0, 0.0428, 0.6596], ["Cl", "4a", 0, 0.2909, 1.0341], ["Cl", "4a", 0, 0.3009, 0.337], ["Cl", "4a", 0, 0.3662, 0.6882], ["Cl", "4a", 0, 0.5003, 0.9072]], "relaxed_in": "r²SCAN+rVV10", "starting_structure": "a calculated one from the Alexandria database"}, "ground_state": {"method": "r²SCAN+rVV10", "program": "dft", "energy_above_hull_meV_per_atom": 24, "magnetic_order": "none"}, "notes_on_the_results": {"notes": ["Without the coupling, the valence edge at Γ has three levels within 133 meV. With it, the second pair of levels there lies 108 meV lower than the first, and the third 166 meV lower. The closest fit to one threefold level has a split-off energy of 73 meV. That doesn't count as a value, since without the coupling another level lies only 54 meV beyond them, and may be among those pairs.", "Without the coupling, the conduction edge isn't a threefold level that lies clear of the other bands, so it gets no split-off energy.", "Spins at the valence edge: the band's two branches lie within 1 meV of each other. Near Γ they have no splitting that is linear in k, or one with a coefficient under 0.05 eV Å. The fit gives about 0.011, which is too small to be resolved here.", "Spins at the conduction edge: the band's two branches lie within 1 meV of each other. Near the zone-boundary point k = (0, 1, 0) they have no splitting that is linear in k, or one with a coefficient under 0.05 eV Å.", "The remaining notes are on the crystal's structure and ground state.", "The crystal's relaxation moved far from the starting structure."]}, "run_times": {"this_property": ["r²SCAN single point, 2 runs (18 atoms): 21 s (24 k-points) and 41 s (96 k-points) on 4 vCPUs (Intel Xeon).", "r²SCAN single point with band energies (18 atoms, 24 k-points, bands at 48 k-points): 27 s on 16 vCPUs (Intel Xeon).", "r²SCAN single point with band energies (18 atoms, 24 k-points, bands at 9 k-points): 19 s on 4 vCPUs (Intel Xeon).", "r²SCAN+SOC single point with band energies (18 atoms, 24 k-points, with a search for the band edges over many further k-points): 2.4 min on 16 vCPUs (Intel Xeon).", "Together these used 50 vCPU-minutes."]}}